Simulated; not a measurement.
{"formula": "C12H10N4O2", "space_group": "P2_1/c", "property": "electric field gradients and quadrupole couplings", "method": {"name": "r²SCAN+rVV10", "program": "dft", "known_error": "In our tests on 74 crystals, 83 quadrupole couplings of various elements lay typically 10% from the measured ones, and within 25% four times in five, though small ones can be far off."}, "notes": ["The gradients are for atoms at rest. Vzz is the tensor's principal value of largest size. A coupling is the size of eQVzz/h, for the isotope's tabulated quadrupole moment Q (Stone, IAEA, INDC(NDS)-0833, 2021). A site's number counts its element's sites in the structure's order.", "Our tests had no ²H, and no ¹⁴N in a molecule. Where water or a CH₃, NH₃ or NH₄ group turns, a measured coupling is an average, and can be far smaller.", "The remaining notes are on the crystal's structure and ground state.", "In a crystal of molecules, the gap in r²SCAN+rVV10 was typically 35 to 45% narrower than by G₀W₀ in our tests."], "caution": "Some of these results are doubtful; see the notes after them.", "values": {"sites": {"C1": {"Vzz_1e21_V_per_m2": 2.99, "asymmetry": 0.53}, "C2": {"Vzz_1e21_V_per_m2": 2.45, "asymmetry": 0.81}, "C3": {"Vzz_1e21_V_per_m2": 2.97, "asymmetry": 0.12}, "C4": {"Vzz_1e21_V_per_m2": -2.98, "asymmetry": 0.15}, "C5": {"Vzz_1e21_V_per_m2": 2.82, "asymmetry": 0.69}, "C6": {"Vzz_1e21_V_per_m2": 3.2, "asymmetry": 0.22}, "H1": {"Vzz_1e21_V_per_m2": 2.84, "asymmetry": 0.06, "isotope": "2H", "quadrupole_coupling_size_MHz": 0.196, "highest_NQR_line_MHz": 0.15}, "H2": {"Vzz_1e21_V_per_m2": 2.89, "asymmetry": 0.06, "isotope": "2H", "quadrupole_coupling_size_MHz": 0.2, "highest_NQR_line_MHz": 0.153}, "H3": {"Vzz_1e21_V_per_m2": 2.65, "asymmetry": 0.18, "isotope": "2H", "quadrupole_coupling_size_MHz": 0.183, "highest_NQR_line_MHz": 0.146}, "H4": {"Vzz_1e21_V_per_m2": 2.78, "asymmetry": 0.09, "isotope": "2H", "quadrupole_coupling_size_MHz": 0.192, "highest_NQR_line_MHz": 0.149}, "H5": {"Vzz_1e21_V_per_m2": 2.82, "asymmetry": 0.05, "isotope": "2H", "quadrupole_coupling_size_MHz": 0.195, "highest_NQR_line_MHz": 0.149}, "O": {"Vzz_1e21_V_per_m2": -15.5, "asymmetry": 0.09, "isotope": "17O", "quadrupole_coupling_size_MHz": 9.59, "highest_NQR_line_MHz": 2.87}, "N1": {"Vzz_1e21_V_per_m2": -5.72, "asymmetry": 0.68, "Vzz_axis": "at 88° to the line to its nearest atom, an H", "isotope": "14N", "quadrupole_coupling_size_MHz": 2.83, "highest_NQR_line_MHz": 2.6}, "N2": {"Vzz_1e21_V_per_m2": -9.35, "asymmetry": 0.3, "Vzz_axis": "at 58° to its shortest bond (to C)", "isotope": "14N", "quadrupole_coupling_size_MHz": 4.62, "highest_NQR_line_MHz": 3.81}}}, "structure": {"cell": {"a": 3.665, "b": 12.649, "c": 10.913, "beta": 101.64}, "sites": [["C", "4e", 0.0453, 0.0422, 0.4545], ["C", "4e", 0.3002, 0.2343, 0.333], ["C", "4e", 0.318, 0.6195, 0.5071], ["C", "4e", 0.3694, 0.2131, 0.4614], ["C", "4e", 0.4121, 0.6031, 0.6355], ["C", "4e", 0.4296, 0.7119, 0.4582], ["H", "4e", 0.1588, 0.1767, 0.267], ["H", "4e", 0.1636, 0.5606, 0.4456], ["H", "4e", 0.2974, 0.1222, 0.6117], ["H", "4e", 0.3385, 0.531, 0.6789], ["H", "4e", 0.3644, 0.7275, 0.3587], ["O", "4e", 0.0649, 0.534, 0.1588], ["N", "4e", 0.2522, 0.1221, 0.515], ["N", "4e", 0.4035, 0.1752, 0.7869]], "relaxed_in": "r²SCAN+rVV10", "starting_structure": "a measured one from the Crystallography Open Database"}, "ground_state": {"method": "r²SCAN+rVV10", "program": "dft", "energy_above_hull_meV_per_atom": 209, "magnetic_order": "none"}, "notes_on_the_results": {"notes": ["By Löwdin's projections, N1's p orbital along the axis of Vzz holds 1.55 electrons, and the two across it 1.25 each on average; N2's p orbital along the axis of Vzz holds 1.60 electrons, and the two across it 1.15 each on average. These counts move charge from anions to cations, so they compare only between sites with like neighbours, and to about 0.03 electron. In our tests such counts followed large changes of a gradient, but not always those of about 10%.", "Where the asymmetry is near 1, Vzz's sign and axis say little.", "The remaining notes are on the crystal's structure and ground state.", "Its volume ends 8% smaller and its cell's a ends 6% shorter than in the measured structure from which it began. The calculation leaves out thermal and zero-point expansion."]}, "run_times": {"this_property": ["r²SCAN+rVV10 single point with electric field gradients (56 atoms, 80 k-points): 17 s on 16 vCPUs (AMD EPYC).", "r²SCAN+rVV10 single point (56 atoms, 80 k-points): 28 s on 16 vCPUs (AMD EPYC).", "Together these used 12 vCPU-minutes."]}}